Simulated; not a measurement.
{"formula": "Sc5Ag4Au", "space_group": "P4/mmm", "property": "relaxed structure and formation energy", "method": {"name": "r²SCAN", "program": "dft", "known_error": "On alloys and other crystals with few anions or none in our tests, it missed measured formation enthalpies by 0.05 eV per atom and volumes by 1.5% on average. Its competing phases and elements may have used any of our builds. Put on one zero, their energies agreed within 0.13 meV per atom in nine of ten, but about one magnetic run in fifty ended in another state."}, "notes": ["A learned potential took the relaxation's first steps, and DFT finished it. No distortion of lower symmetry was looked for, except any that an order of spins or orbitals brings, so the crystal may be unstable against one.", "The values with spin–orbit coupling rest on a further run, with no atom moved. All the others leave it out.", "The hull is built from a list of measured and predicted phases of these elements, in the same method. Most of those were relaxed by a learned potential and then loosely by DFT, which in a few left the potential's cell as it was.", "In our tests the cohesive energies of 22 transition metals missed by 0.4 eV per atom on average, and a compound carries its elements' errors in proportion.", "The states at the Fermi level are averaged over about 0.1 eV.", "A label such as Sc1 counts that element's sites, in the structure's order.", "The formation energy is relative to hcp Sc (ferromagnetic in r²SCAN, unlike the real metal; the moments lower that metal by about 40 meV per Sc atom), fcc Ag and fcc Au.", "Our list of phases has no other structure of this formula, so none was compared."], "values": {"formation_energy_eV_per_atom": -0.388, "energy_above_hull_meV_per_atom": 20, "cohesive_energy_eV_per_atom": 3.89, "band_gap_eV": 0.0, "states_at_fermi_level_per_eV_per_atom": 0.67, "unenhanced_sommerfeld_coefficient_mJ_per_K2_per_mol_of_atoms": 1.59, "density_g_per_cm3": 7.15, "volume_Å3_per_atom": 19.81, "magnetic_order": "none", "formation_energy_with_spin_orbit_eV_per_atom": -0.398, "band_gap_with_spin_orbit_eV": 0.0, "states_at_fermi_level_with_spin_orbit_per_eV_per_atom": 0.69, "dimensions_of_bonding": 3, "is_polar": false, "nearest_neighbours_Å": {"Sc–Au": 2.93, "Sc–Ag": 2.95}, "neighbours": {"Sc1": "8 Ag at 2.95 Å and 6 Sc (4 at 3.41 and 2 at 3.43 Å)", "Sc2": "8 Ag (4 at 2.95 and 4 at 2.96 Å) and 6 Sc (4 at 3.41 and 2 at 3.43 Å)", "Sc3": "4 Au at 2.93 Å, 4 Ag at 2.97 Å and 6 Sc (1 at 3.32, 4 at 3.41 and 1 at 3.43 Å)", "Ag1": "8 Sc (4 at 2.95 and 4 at 2.96 Å) and 6 Ag (5 at 3.41 and 1 at 3.43 Å)", "Ag2": "8 Sc (4 at 2.95 and 4 at 2.97 Å), 1 Au at 3.39 Å and 5 Ag (4 at 3.41 and 1 at 3.43 Å)", "Au": "8 Sc at 2.93 Å, 2 Ag at 3.39 Å and 4 Au at 3.41 Å"}, "lowest_mixture_of_other_formulas": [{"formula": "ScAg", "space_group": "Pm-3m", "share_of_atoms": 0.4, "formation_energy_eV_per_atom": -0.266, "structure_is_from": "the Materials Project"}, {"formula": "ScAg2", "space_group": "I4/mmm", "share_of_atoms": 0.3, "formation_energy_eV_per_atom": -0.292, "structure_is_from": "the Materials Project"}, {"formula": "Sc2Au", "space_group": "Pnma", "share_of_atoms": 0.3, "formation_energy_eV_per_atom": -0.715, "structure_is_from": "the Materials Project"}], "energy_above_that_mixture_meV_per_atom": 20}, "structure": {"cell": {"a": 3.41, "c": 17.041}, "sites": [["Sc", "1a", 0, 0, 0], ["Sc", "2g", 0, 0, 0.2011], ["Sc", "2g", 0, 0, 0.4027], ["Ag", "2h", 0.5, 0.5, 0.1], ["Ag", "2h", 0.5, 0.5, 0.3011], ["Au", "1d", 0.5, 0.5, 0.5]], "relaxed_in": "r²SCAN", "before_relaxation": {"source": "a calculated one from the Alexandria database", "space_group": "P4/mmm", "cell": {"a": 3.407, "c": 17.341}, "sites": [["Sc", "1a", 0, 0, 0], ["Sc", "2g", 0, 0, 0.2013], ["Sc", "2g", 0, 0, 0.4027], ["Ag", "2h", 0.5, 0.5, 0.1003], ["Ag", "2h", 0.5, 0.5, 0.3008], ["Au", "1d", 0.5, 0.5, 0.5]]}}, "notes_on_the_results": {"notes": ["No lower state came from starting with parallel or opposed spins."]}, "run_times": {"relaxation_and_ground_state": ["The learned potential PET-MAD, first guess at the structure, which DFT may not use (10 atoms): 9 s on 4 vCPUs (AMD EPYC).", "r²SCAN single point, 13 runs: from 9 s (10 atoms, 162 k-points, light settings) to 30 s (10 atoms, 162 k-points, spin-polarised, light settings) on 4 vCPUs (AMD EPYC), summing to 4.2 min.", "r²SCAN single point (20 atoms, 100 k-points, spin-polarised, light settings): 13 s on 16 vCPUs (AMD EPYC).", "r²SCAN relaxation (10 atoms, 256 k-points, 4 steps): 10 s on 16 vCPUs (AMD EPYC).", "r²SCAN single point with band energies (10 atoms, 256 k-points, bands at 126 k-points): 13 s on 16 vCPUs (AMD EPYC).", "r²SCAN single point with density of states (10 atoms, 98 k-points, 784-point k-mesh for the density of states): 26 s on 4 vCPUs (AMD EPYC).", "r²SCAN+SOC single point with density of states (10 atoms, 98 k-points, 784-point k-mesh for the density of states): 21 s on 16 vCPUs (AMD EPYC).", "Together these used 34 vCPU-minutes."]}}